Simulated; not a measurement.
{"material": "amorphous In₃₈Ga₃₅Sn₂₇ oxide", "nominal_atomic_percent": {"Ga": 13.28, "In": 14.42, "O": 62.05, "Sn": 10.25}, "how_its_cells_were_made": "The learned potential PET-MAD-S 1.6 cooled 6 melts of about 101 atoms (starting temperature 3800 to 4000 K) at 83 to 87 K/ps, with its pressure corrected to DFT's, to 45% of their starting temperature, and then to 300 K in a few ps. VASP, in r²SCAN+rVV10 without spin, then relaxed each glass's atoms and volume at 0 K. Springs kept the hot anions from pairing. So fast a quench leaves more disorder than a real glass has, and the composition may really crystallise or unmix.", "cell": "Number 5 of 6. One cell's values scatter about the glass's.", "atoms_in_the_cell": {"Ga": 13, "In": 15, "O": 64, "Sn": 11}, "structure": {"method": "A learned potential's quench, last relaxed in r²SCAN+rVV10 by our DFT code.", "cubic_cell_side_angstrom": 10.85, "positions_angstrom": {"Ga": [[8.7, 2.05, 8.72], [3.23, 4.25, 8.68], [1.94, 1.36, 5.28], [10.75, 7.6, 8.86], [2.69, 9.33, 8.34], [0.9, 0.43, 2.77], [8.03, 7.19, 10.47], [8.32, 4.6, 6.33], [5.67, 0.36, 8.26], [8.99, 1.32, 5.15], [3.79, 1.4, 9.94], [4.2, 0.55, 2.04], [4.76, 2.42, 6.34]], "In": [[5.38, 5.21, 4.54], [6.55, 2.89, 0.39], [6.66, 10.33, 0.24], [5.83, 10.24, 4.97], [2.9, 7.49, 3.72], [9.29, 2.05, 1.8], [7.73, 7.53, 5.13], [0.91, 1.02, 8.47], [10.15, 10.18, 10.74], [9.12, 9.56, 2.88], [4.25, 4.96, 1.18], [2.81, 6.67, 6.88], [9.43, 4.5, 10.04], [5.14, 7.94, 8.86], [10.72, 6.43, 5.04]], "O": [[0.07, 9.83, 1.85], [0.4, 1.78, 1.01], [9.99, 8.52, 7.41], [0.34, 4.84, 0.33], [8.76, 8.94, 9.72], [3.13, 2.61, 5.72], [4.78, 3.33, 7.99], [7.84, 3.91, 8.25], [9.53, 10.75, 6.2], [4.36, 6.74, 2.15], [5.13, 3.96, 2.81], [3.75, 0.13, 8.68], [0.46, 8.07, 10.68], [8.02, 5.39, 0.58], [6.36, 9.67, 9.06], [5.22, 0.65, 6.52], [3.97, 8.48, 7.24], [0.91, 6.04, 3.19], [1.41, 2.05, 3.61], [1.48, 7.78, 5.41], [6.01, 3.32, 5.28], [1.84, 4.83, 7.68], [7.3, 0.98, 4.48], [9.76, 8.38, 4.65], [3.48, 8.62, 10.01], [2.02, 7.77, 1.84], [10.03, 3.94, 2.64], [7.23, 9.09, 3.57], [6.75, 6.44, 3.39], [1.59, 7.68, 8.25], [8.51, 0.02, 1.11], [2.52, 10.59, 2.01], [4.97, 9.78, 1.39], [9.19, 2.99, 5.93], [4.63, 0.9, 3.82], [9.8, 0.81, 3.48], [4.67, 8.66, 4.06], [7.62, 3.31, 2.42], [3.48, 1.91, 0.8], [9.44, 7.11, 2.04], [7.54, 0.88, 7.88], [7.13, 9.04, 6.43], [2.28, 2.44, 9.33], [6.04, 1.34, 1.67], [3.6, 6.02, 5.05], [1.53, 10.29, 7.23], [1.35, 10.47, 10.05], [0.92, 4.56, 5.22], [2.93, 4.64, 10.45], [5.71, 1.33, 9.92], [6.77, 6.73, 9.14], [6.75, 5.67, 6.39], [8.79, 5.63, 4.59], [6.98, 8.2, 0.79], [1.33, 10.57, 4.57], [9.51, 6.46, 9.54], [4.31, 5.89, 8.29], [10.36, 3.07, 8.7], [0.71, 1.9, 6.58], [9.92, 5.47, 6.91], [2.44, 4.11, 2.04], [5.61, 4.45, 10.42], [9.79, 0.45, 8.96], [8.52, 2.58, 10.58]], "Sn": [[1.73, 3.19, 0.4], [2.21, 9.23, 0.55], [1.03, 3.99, 3.39], [8.43, 5.32, 2.56], [5.78, 8.13, 2.41], [0.4, 6.66, 1.31], [8.45, 9.85, 7.83], [0.26, 3.8, 6.93], [6.11, 4.94, 8.44], [0.27, 9.45, 5.9], [6.12, 2.29, 3.5]]}}, "density": {"method": "The volume that VASP's r²SCAN+rVV10 gave after the learned potential's quench.", "known_error": "It was 4% from the measured density (root mean square) in 45 oxide glasses and dense films.", "g_per_cm3": 6.45}, "thermal_conductivity": {"method": "Calculated by the harmonic theory of Allen and Feldman, in r²SCAN+rVV10 without spin, by our plane-wave PAW DFT code. That relaxed the cell's atoms again at its volume, to 0.003 eV/Å, and found its force constants by perturbation theory, at 500 eV and Γ. They were interpolated to 4×4×4 wavevectors, with the long-ranged forces of the Born charges. A mode's diffusivity sums its couplings to the others by the heat flux, and we gave that sum's delta function a Gaussian's standard deviation of 1 meV, which is four spacings of the lower half of the modes. The modes have Bose–Einstein statistics, and the structure is frozen at every temperature. Anharmonicity, the long free paths of sound waves, any electrons' heat and a film's interfaces are left out.", "known_error": "It usually reads low, and it failed its check on films. For about 55 bulk oxide glasses at room temperature, it gave a median 0.8 of the measured value, and 0.65 to 1.1 for eight in ten. About a quarter of those were measured as diffusivities, which we multiplied by our own heat capacities. For 19 oxide and nitride films the median was 0.8 too, but that range was 0.5 to 1.6, and it predicted the changes between one laboratory's films no better than assuming none. In–Zn and In–Ga–Zn oxides read 0.45 to 0.75, and no oxide of Hf or Zr could be checked. Other temperatures are nearly unchecked, and the cold values can be much lower still, as Si₃N₄'s was at 100 K.", "at_300_k_w_per_m_k": 0.856, "along_x_y_and_z_at_300_k_w_per_m_k": [0.863, 0.867, 0.837], "by_temperature_w_per_m_k": {"100 K": 0.46, "150 K": 0.618, "200 K": 0.727, "250 K": 0.803, "300 K": 0.856, "400 K": 0.92, "500 K": 0.955, "600 K": 0.975}}, "dielectric_response": {"method": "Perturbation theory in r²SCAN+rVV10 by our DFT code, on a shifted 2×2×2 mesh, with the ions' part from the harmonic modes at Γ. One soft mode can dominate that part in a cell.", "known_error": "These weren't themselves checked against measurements. In 356 oxide cells both constants were a median 2% above those of a method in VASP, whose static constant erred by about 25% against measured oxides. That one was 1.6 to 1.8 times too high for five of nine films with much La or Zr, and only 0.4 to 0.6 of the four highest measured constants, those of Nb₂O₅, SrTa₂O₆, LaLuO₃ and a bismuth borate.", "electronic_dielectric_constant": 4.23, "static_dielectric_constant": 16.6, "mean_born_charges_e": {"Ga": 3.06, "In": 3.32, "O": -2.1, "Sn": 4.05}}, "run_times": ["r²SCAN+rVV10 relaxation, perturbation theory with a field and Allen–Feldman sums in our DFT code (103 atoms): 778 s on 16 vCPUs (AMD EPYC)."]}